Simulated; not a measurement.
{"formula": "RaCr2(P2O7)2", "space_group": "P-1", "property": "effective masses", "method": {"name": "r²SCAN+U without spin–orbit coupling or phonons, as the bare bands' conductivity masses, averaged over each edge's carriers at 300 K", "program": "The DFT code and BoltzTraP2 26.3.1"}, "notes": ["A carrier's mass is the harmonic mean over directions.", "The distance to the next band is the least at one k-point, among the states within 0.1 eV of the edge.", "The moments are held in their order, which a real crystal may have lost at 300 K. Another order, even of nearly the same energy, can halve or double a heavy mass.", "Values are capped at 50 mₑ. A heavier mass is only rough, and the interpolation's noise can make it far too light.", "These masses can depend strongly on the U, and with the same U two codes differed by a quarter in one of our tests. Real carriers in such a crystal may hop as small polarons, which are left out.", "Coordinates of k are in the reciprocal axes of the conventional cell.", "The remaining notes are on the crystal's structure and ground state.", "Nearly all the compounds of Ra from which the hull is built are copies of like elements' compounds, so a missing competing phase is likelier than usual.", "In our tests on oxides, the gap in r²SCAN with a U missed measured ones by 0.5 eV on average, and was about as often too wide as too narrow.", "r²SCAN+U can choose the wrong magnetic order, or give one to a crystal that really has none."], "caution": "Some of these results are doubtful; see the notes after them.", "values": {"electron_mass_mₑ": 3.4, "electron_masses_by_direction_mₑ": {"at 3° from b": 1.2, "at 14° from the normal to the bc plane": 11, "normal to the ab plane": "over 50"}, "electron_density_of_states_mass_mₑ": 7.9, "effective_density_of_conduction_states_at_300_K_per_cm3": 5.5e+20, "conduction_bottom_at": "Γ", "distance_to_the_next_conduction_band_of_its_spin_eV": 0.05, "hole_mass_mₑ": 12, "hole_masses_by_direction_mₑ": {"along a": 5.2, "at 26° from [011]": 27, "at 4° from [01−1]": 36}, "hole_density_of_states_mass_mₑ": 14, "effective_density_of_valence_states_at_300_K_per_cm3": 1.2e+21, "valence_top_at": "zone-boundary point k = (0, 0.5, −0.5)", "distance_to_the_next_valence_band_of_its_spin_eV": 0.02}, "structure": {"cell": {"a": 6.19, "b": 6.234, "c": 7.88, "alpha": 96.83, "beta": 101.27, "gamma": 105.3}, "sites": [["Ra", "1a", 0, 0, 0], ["Cr", "2i", 0.376, 0.6889, 0.2287], ["P", "2i", 0.1814, 0.4636, 0.8051], ["P", "2i", 0.4873, 0.2459, 0.336], ["O", "2i", 0.0675, 0.6764, 0.268], ["O", "2i", 0.2198, 0.6356, 0.9709], ["O", "2i", 0.2544, 0.6077, 0.6591], ["O", "2i", 0.324, 0.3649, 0.2404], ["O", "2i", 0.3269, 0.302, 0.8319], ["O", "2i", 0.4346, 0.0167, 0.2195], ["O", "2i", 0.4727, 0.2359, 0.5222]], "relaxed_in": "r²SCAN+U (U = 1 eV on Cr)", "starting_structure": "a guess, made by putting other elements into another crystal's structure, with its cell estimated from like compounds, by learned potentials and a fit to DFT's volumes"}, "ground_state": {"method": "r²SCAN+U", "program": "dft", "energy_above_hull_meV_per_atom": 0, "magnetic_order": "antiferromagnetic"}, "notes_on_the_results": {"notes": ["Electrons, whose edge lies at Γ: 1.25 mₑ at 3° from b, 10.9 at 14° from the normal to the bc plane and 680 normal to the ab plane, with a harmonic mean of 3.37. Their density-of-states mass, with all bands and valleys, is 7.86 mₑ. At the edge's own wavevector, the next band of its spin lies 0.12 eV higher. Among the states within 0.1 eV of the edge, that vertical distance falls to about 0.05 eV."], "on_the_method": {"known_error": "We have no test on magnets or on bands as narrow as its electrons' and holes', whose masses depend strongly on the functional and the U, and whose real carriers often hop as small polarons."}}, "run_times": {"this_property": ["r²SCAN+U single point with band energies, 6 runs (21 atoms, 140 k-points, spin-polarised): from 81 s (bands at 2 k-points) to 5.1 min (bands at 273 k-points) on 16 vCPUs (Intel Xeon), summing to 23 min.", "BoltzTraP2, band interpolation and Boltzmann transport (21 atoms, 10 bands, 646 irreducible k-points): 11 s on 4 vCPUs (AMD EPYC).", "Together these used 6.0 vCPU-hours."]}}